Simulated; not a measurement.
{"formula": "Ca2Rh5Ga2Sb", "space_group": "P4/mbm", "property": "Mössbauer parameters", "of": {"nucleus": "121Sb"}, "method": {"name": "r²SCAN", "program": "dft", "known_error": "In our tests its isomer shifts missed 16 measured ones by 0.5 mm/s on average, and its quadrupole couplings missed 83 measured ones of various elements, three of them Sb's, by 10% in the median."}, "notes": ["The parameters are for atoms at rest. Velocities are for the γ ray of 37.13 keV. The coupling is eQVzz, for the ground level's tabulated quadrupole moment Q of −543 mb (Stone, IAEA, INDC(NDS)-0833, 2021).", "The isomer shift is against InSb, from the density at the nucleus by a straight line that is fitted to the measured shifts of 16 sites. In our tests that line put InSb itself at +0.47 mm/s, and not at zero. How well it ranks similar crystals hasn't been tested.", "Spin–orbit coupling is left out, which can move the gradients at and beside Sb. In our tests it moved some heavy elements' by next to nothing, and Bi's in Bi₂Se₃ by over half."], "structure": {"cell": {"a": 9.858, "c": 3.497}, "sites": [["Ca", "4g", 0.1739, 0.6739, 0], ["Rh", "2c", 0, 0.5, 0.5], ["Rh", "8j", 0.067, 0.2056, 0.5], ["Ga", "4g", 0.3757, 0.8757, 0], ["Sb", "2a", 0, 0, 0]], "relaxed_in": "r²SCAN", "starting_structure": "a calculated one from the Alexandria database"}, "values": {"sites": {"Sb": {"isomer_shift_mm_per_s": 2.32, "quadrupole_coupling_mm_per_s": -4.45, "Vzz_1e21_V_per_m2": 10.2, "asymmetry": 0, "Vzz_axis": "along c"}}}, "ground_state": {"method": "r²SCAN", "program": "dft", "energy_above_hull_meV_per_atom": 25, "magnetic_order": "none"}, "notes_on_the_results": {"notes": ["By Löwdin's projections, Sb's valence shell holds 1.49 s and 3.29 p electrons, of which the p orbital along the axis of Vzz holds 1.02 electrons, and the two across it 1.14 each on average. These counts move charge from anions to cations, so they compare only between sites with like neighbours, and to about 0.03 electron. In our tests an imbalance of under 0.2 electron followed the gradient poorly. In a few test crystals an s electron was worth about −19 mm/s of shift, and a p electron +1."]}, "run_times": {"this_property": ["r²SCAN single point with electric field gradients, 2 runs (20 atoms): 14 s (252 k-points) and 21 s (550 k-points) on 16 vCPUs (Intel Xeon).", "r²SCAN single point (20 atoms, 252 k-points): 25 s on 16 vCPUs (Intel Xeon).", "Together these used 16 vCPU-minutes."]}}